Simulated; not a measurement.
{"formula": "K2BaOsO4", "space_group": "I-4m2", "property": "refractive index and optical absorption", "method": {"name": "r²SCAN by independent particles, moved to HSE06's gap, without excitons, local fields, phonons or spin–orbit coupling", "program": "dft", "known_error": "We have no test on magnets, and in our tests on 54 other crystals with direct gaps over 1.2 eV, it missed the refractive index measured below the gap by 3% on average."}, "notes": ["Spin–orbit coupling, which is left out, may change the gap and this spectrum.", "The onsets share the error of HSE06's gap. In our one test on a magnet of a 4d or 5d metal HSE06's gap was about 2 eV wider than the measured one, and in 44 magnetic insulators of 3d metals it missed by 0.7 eV on average.", "Coordinates of k are in the reciprocal axes of the conventional cell.", "The remaining notes are on the crystal's structure and ground state.", "The magnetic orders were compared without spin–orbit coupling, which is strong on Os, and can change which is lowest.", "r²SCAN can choose the wrong magnetic order, or give one to a crystal that really has none."], "caution": "Some of these results are doubtful; see the notes after them.", "values": {"refractive_index_at_long_wavelengths": 2.0, "electronic_permittivity": 4.0, "refractive_index_at_589_nm": 2.1, "refractive_index_at_589_nm_by_polarisation": {"across c": 2.17, "along c": 1.95}, "birefringence_at_long_wavelengths": 0.221, "birefringence_at_589_nm": 0.217, "abbe_number": null, "onset_of_direct_absorption_at_1_per_μm_eV": 1.98, "onset_above_band_gap_eV": 0.4, "onset_of_direct_absorption_at_10_per_μm_eV": 4.32, "direct_absorption_at_589_nm_per_μm": 1.8, "efficiency_of_an_ideal_solar_cell_0.5_μm_thick_by_direct_absorption_percent": 12.0}, "structure": {"cell": {"a": 6.285, "c": 7.133}, "sites": [["K", "2a", 0, 0, 0], ["K", "2c", 0, 0.5, 0.25], ["Ba", "2b", 0, 0, 0.5], ["Os", "2d", 0, 0.5, 0.75], ["O", "8h", 0.2879, 0.7879, 0.25]], "relaxed_in": "r²SCAN", "starting_structure": "a calculated one from the Alexandria database"}, "ground_state": {"method": "r²SCAN", "program": "dft", "energy_above_hull_meV_per_atom": 5, "magnetic_order": "ferromagnetic"}, "notes_on_the_results": {"notes": ["Every transition is moved up by 1.19 eV, which makes the least direct gap 1.67 eV, as in HSE06. The band gap in HSE06 is 1.59 eV, and without phonons nothing is absorbed between the two.", "The transition across r²SCAN's least direct gap, at the zone-boundary point k = (0, 0, 1), is weak: its Kane energy 2|p|²/m is 0.02 eV, as a mean over polarisations (0.02 across c and 0.00 along c). That is summed over the 2 transitions within about 0.03 eV of the lowest. The first transition at that point whose mean Kane energy is 1 eV or more lies 2.39 eV higher.", "Direct absorption that is under 1 per μm, but can still matter in a thick piece, begins at the least direct gap of 1.67 eV.", "The polarisations' onsets lie close together: their spread, from where one reaches 1 per μm to where all do, is 0.02 eV.", "Up to 9 eV, the mean ε₂, smoothed by 0.1 eV, has peaks of 0.34 at 2.1 eV, 4.4 at 4.7 eV, 5.8 at 5.2 eV and 4.7 at 6.2 eV.", "Light of 589 nm lies above the direct gap, so the index there is the real part of a complex one, which we haven't tested and which can change fast with the wavelength. The mean index doesn't rise from 656 nm to 486, where it is 2.08 and 2.06, so it has no Abbe number.", "Sunlight (AM1.5G) offers 26.0 mA/cm² above the band gap of 1.59 eV, of which a film 500 nm thick on a mirror, with no reflection at its front, absorbs 10.3 by direct transitions. With only the radiative loss of a perfect absorber with that gap, a film's efficiency would be 12.0%. That is as uncertain as the absorption near the edge.", "The shift exceeds the gap that it corrects, so the strength of the absorption near the edge is uncertain. Where that absorption is strong, the index is uncertain too, even at long wavelengths. In a magnet one shift for all transitions is crude, and those within an ion's own shell, which colour many such crystals, are missing. If p, d or f levels of Os form a band edge, spin–orbit coupling mixes them, which can brighten a weak or forbidden transition, though not one that parity forbids.", "HSE06 can hold up moments and open a false gap in a compound of a 4d or 5d metal that is really a metal, as many ruthenates and molybdates are.", "The remaining notes are on the crystal's structure and ground state.", "Without a U, the gap in r²SCAN of a compound with moments on an open d shell can be several times too narrow."]}, "run_times": {"this_property": ["HSE06 single point with band energies (8 atoms, 75 k-points, bands at 5 k-points, spin-polarised): 28 s on 16 vCPUs (Intel Xeon).", "r²SCAN single point with independent-particle optics (8 atoms, 432 k-points, 74 bands, k·p interpolation between the k-points, spin-polarised): 1.9 min on 4 vCPUs (Intel Xeon).", "r²SCAN single point with independent-particle optics (8 atoms, 432 k-points, 1 k-point for the optics, 21 empty bands, spin-polarised): 84 s on 4 vCPUs (Intel Xeon).", "Together these used 21 vCPU-minutes."]}}